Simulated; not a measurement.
{"formula": "La2SiO4(CO3)", "space_group": "P-1", "property": "Seebeck coefficient against doping and temperature", "of": {"carriers": "electrons"}, "method": {"name": "Boltzmann equation at a constant relaxation time, on HSE06's bands with spin–orbit coupling", "program": "The DFT code and BoltzTraP2 26.3.1", "known_error": "In our only tests with gaps over 1 eV in r²SCAN, on three oxides and TiCoSb, whose gaps reach 2.2 eV, it fell short of all 14 measured coefficients, typically by a third. Our tests had bands that were fitted to HSE06's levels at fewer k-points."}, "notes": ["Each mass is that of one parabolic band with as many electrons and the same conductivity or Seebeck coefficient.", "The values without an axis are for grains of all orientations side by side. In so low a symmetry the axes are the conductivity's principal ones, which are found anew at each doping and temperature.", "While one sign of carrier conducts, the coefficient depends on how the relaxation time changes with energy, and not on its length. The second set of values has scattering in proportion to the density of states, which in doped crystals missed measurements by more, nearly always falling short, and sometimes had the wrong sign.", "The highest power factor is sought among the dopings of 10¹⁷ to 10²¹ per cm³ that give the coefficient the carriers' own sign, and leave the Fermi level within 0.5 eV of the gap.", "Doping only moves the Fermi level in the static crystal's bands, which is crude at 10²¹ per cm³. Phonon drag and polarons are left out, and whether the crystal can be so doped or so heated isn't calculated.", "The remaining notes are on the crystal's structure and ground state.", "The gap in r²SCAN is typically 20 to 30% too narrow, by our tests."], "values": {"net_doping_per_cm3": [1e+18, 1e+19, 1e+20, 1e+21], "seebeck_coefficient_microvolt_per_K": {"300 K": [-663, -465, -269, -88], "600 K": [-720, -522, -324, -123], "900 K": [-748, -550, -351, -150]}, "seebeck_coefficient_with_scattering_by_density_of_states_microvolt_per_K": {"300 K": [-618, -420, -224, -49], "600 K": [-686, -487, -289, -92], "900 K": [-722, -524, -326, -127]}, "seebeck_coefficient_by_axis_microvolt_per_K": {"best conducting": {"300 K": [-668, -470, -274, -92], "600 K": [-723, -524, -326, -124], "900 K": [-746, -548, -349, -145]}, "second": {"300 K": [-652, -454, -258, -77], "600 K": [-711, -513, -314, -115], "900 K": [-740, -541, -343, -141]}, "third": {"300 K": [-674, -476, -278, -93], "600 K": [-732, -533, -335, -136], "900 K": [-772, -574, -376, -181]}}, "conductivity_over_relaxation_time_1e18_per_ohm_m_s": {"300 K": [0.0074, 0.074, 0.73, 5.8], "600 K": [0.005, 0.05, 0.49, 4.0], "900 K": [0.0035, 0.035, 0.34, 2.9]}, "conductivity_over_relaxation_time_by_axis_1e18_per_ohm_m_s": {"best conducting": {"300 K": [0.012, 0.12, 1.2, 10], "600 K": [0.0086, 0.086, 0.85, 7.0], "900 K": [0.006, 0.06, 0.59, 5.0]}, "second": {"300 K": [0.0071, 0.071, 0.69, 5.1], "600 K": [0.0044, 0.044, 0.43, 3.3], "900 K": [0.003, 0.03, 0.29, 2.4]}, "third": {"300 K": [0.0027, 0.027, 0.27, 2.2], "600 K": [0.002, 0.02, 0.2, 1.6], "900 K": [0.0015, 0.015, 0.15, 1.3]}}, "fermi_level_above_the_conduction_band_bottom_eV": {"300 K": [-0.14, -0.08, -0.02, 0.07], "600 K": [-0.34, -0.22, -0.1, 0.04], "900 K": [-0.56, -0.38, -0.2, 0.0]}, "conductivity_mass_in_electron_masses": {"300 K": [3.8, 3.8, 3.9, 4.8], "600 K": [5.6, 5.6, 5.8, 7.1], "900 K": [8.0, 8.1, 8.2, 9.8]}, "seebeck_mass_in_electron_masses": {"300 K": [3.7, 3.7, 3.7, 3.1], "600 K": [2.9, 2.9, 2.9, 2.3], "900 K": [2.4, 2.4, 2.4, 2.0]}, "highest_power_factor_over_relaxation_time_1e10_W_per_m_K2_s": {"300 K": 6.7, "600 K": 7.6, "900 K": 7.1}, "doping_at_that_power_factor_per_cm3": {"300 K": 3e+20, "600 K": 4e+20, "900 K": 6e+20}, "seebeck_coefficient_at_that_power_factor_microvolt_per_K": {"300 K": -172, "600 K": -194, "900 K": -197}, "gap_of_these_bands_eV": 6.31}, "structure": {"cell": {"a": 6.751, "b": 6.759, "c": 7.028, "alpha": 94.42, "beta": 117.38, "gamma": 90.76}, "sites": [["La", "2i", 0.2177, 0.361, 0.2888], ["La", "2i", 0.2496, 0.0956, 0.7886], ["Si", "2i", 0.2471, 0.8502, 0.2711], ["C", "2i", 0.3155, 0.5969, 0.7666], ["O", "2i", 0.0141, 0.723, 0.1013], ["O", "2i", 0.1628, 0.0181, 0.3987], ["O", "2i", 0.1735, 0.7255, 0.7531], ["O", "2i", 0.2407, 0.4244, 0.6617], ["O", "2i", 0.3647, 0.9706, 0.1539], ["O", "2i", 0.4036, 0.6916, 0.4278], ["O", "2i", 0.475, 0.3613, 0.1201]], "relaxed_in": "r²SCAN", "starting_structure": "a guess, made by putting other elements into another crystal's structure, and relaxing or resizing it with learned potentials"}, "ground_state": {"method": "r²SCAN", "program": "dft", "energy_above_hull_meV_per_atom": 0, "magnetic_order": "none"}, "notes_on_the_results": {"notes": ["HSE06's levels were calculated at every k-point. A rough fit to them, from r²SCAN's bands, served only to choose the first of those k-points.", "The bands have a gap of 6.31 eV, against a gap of 4.86 eV in r²SCAN with spin–orbit coupling. HSE06 places f bands only roughly, so these results would be unreliable if the narrow f bands of La lay near a band edge, which this calculation doesn't tell.", "Within 0.3 eV of their bottom, the conduction bands have minima at the zone-boundary point k = (0, 0.5, 0) (one valley). Here k is in the reciprocal axes of the conventional cell. Valleys with a barrier of under 15 meV between them count as one. Where two bands cross, the interpolation can make the crossing look like a valley.", "The sums count the calculated bands' states within 1.2 eV of the band edges, with BoltzTraP2's limit on the Fermi function's argument (fd._FD_XMAX) set to 60. For the second set, our script finds the mean squared velocity at each energy in bins of 0.005 meV, on up to eight randomly shifted k-meshes.", "BoltzTraP2 interpolated the bands from 156 k-points that symmetry leaves distinct, and misses further points near the edges by about 1 meV. As a check, the sums were repeated with those further points in the interpolation, with other random shifts. That changes the given tables of Seebeck coefficients and conductivities by 1% or less, with a coefficient's size taken as at least 86 μV/K and at most 500."]}, "run_times": {"this_property": ["r²SCAN+SOC single point with band energies, 5 runs (22 atoms, 48 k-points): from 40 s (bands at 10 k-points) to 90 s (bands at 76 k-points) on 16 vCPUs (Intel Xeon), summing to 5.0 min.", "Gaussian-process model of a hybrid's correction to the bands, 4 runs: 1 to 3 s each on 4 vCPUs (AMD EPYC), summing to 8 s.", "HSE06+SOC single point with band energies, 4 runs (22 atoms, 18 k-points, light settings): from 97 s (bands at 9 k-points) to 3.9 min (bands at 12 k-points) on 16 vCPUs, summing to 11 min.", "HSE06+SOC single point with band energies, 4 runs (22 atoms, 18 k-points, light settings): from 12 min (bands at 66 k-points) to 24 min (bands at 21 k-points) on 16 vCPUs (Intel Xeon), summing to 70 min.", "BoltzTraP2, band interpolation and Boltzmann transport, 2 runs (22 atoms, 17 bands): 36 s (196 irreducible k-points) and 38 s (156 irreducible k-points) on 4 vCPUs (Intel Xeon).", "BoltzTraP2, band interpolation and search for valleys (22 atoms, 17 bands, 156 irreducible k-points): 3 s on 4 vCPUs (Intel Xeon).", "Together these used 23 vCPU-hours."]}}